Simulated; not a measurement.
{"formula": "Na2Pd3O4", "space_group": "Immm", "property": "electric field gradients and quadrupole couplings", "method": {"name": "r²SCAN", "program": "dft", "known_error": "In our tests on 74 crystals, 83 quadrupole couplings of various elements lay typically 10% from the measured ones, and within 25% four times in five, though small ones can be far off."}, "notes": ["The gradients are for atoms at rest. Vzz is the tensor's principal value of largest size. A coupling is the size of eQVzz/h, for the isotope's tabulated quadrupole moment Q (Stone, IAEA, INDC(NDS)-0833, 2021). A site's number counts its element's sites in the structure's order."], "caution": "Some of these results are doubtful; see the notes after them.", "structure": {"cell": {"a": 3.056, "b": 5.467, "c": 13.136}, "sites": [["Na", "4i", 0, 0, 0.2018], ["Pd", "2b", 0, 0.5, 0.5], ["Pd", "4j", 0.5, 0, 0.3932], ["O", "8l", 0, 0.2464, 0.3842]], "relaxed_in": "r²SCAN", "starting_structure": "a calculated one from the Materials Project"}, "values": {"sites": {"Na": {"Vzz_1e21_V_per_m2": -0.45, "asymmetry": 0.53, "Vzz_axis": "along a", "isotope": "23Na", "quadrupole_coupling_size_MHz": 1.13, "highest_NQR_line_MHz": 0.589}, "Pd1": {"Vzz_1e21_V_per_m2": null}, "Pd2": {"Vzz_1e21_V_per_m2": null}, "O": {"Vzz_1e21_V_per_m2": -6.92, "asymmetry": 0.25, "isotope": "17O", "quadrupole_coupling_size_MHz": 4.28, "highest_NQR_line_MHz": 1.27}}}, "ground_state": {"method": "r²SCAN", "program": "dft", "energy_above_hull_meV_per_atom": 0, "magnetic_order": "none"}, "notes_on_the_results": {"notes": ["In 10²¹ V/m², Vzz comes out as −13.2 (asymmetry 0.12) at Pd1 and −11.1 (asymmetry 0.54) at Pd2. That isn't given as a value, since it's what is left of large parts that cancel, on which our codes have disagreed.", "The remaining notes are on the crystal's structure and ground state.", "In our tests on compounds of Rh, Ir, Pd, Pt or Au with oxygen or a halogen, so narrow a gap in r²SCAN was typically 45 to 65% narrower than HSE06's, which may itself be too wide."]}, "run_times": {"this_property": ["r²SCAN single point with electric field gradients (9 atoms, 432 k-points): 11 s on 4 vCPUs (AMD EPYC)."]}}